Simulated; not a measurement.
{"formula": "Ba3CaFe2O9", "space_group": "P6_3/mmc", "property": "orbital make-up of the electronic states", "method": {"name": "r²SCAN+U (U = 2.5 eV on Fe), with Löwdin's projections of the states", "program": "our DFT code", "known_error": "In our tests on eleven compounds of Cr to Ni, VASP's U, which acts on other orbitals than our DFT code's, gave the d states 1 to 9 points more of the valence edge, in one made the lowest empty state another band's, and moved the d states' centre up by up to 0.4 eV and the anion's p down by up to 0.6 in the five where those were compared, while another choice of orbitals often changes a share by 10 to 60% of itself."}, "notes": ["Our DFT code projects the states on free atoms' orbitals, made orthogonal by Löwdin's method, and our own script averages over energy, so counts and shares are approximate.", "A shell's centre is the mean energy of the middle 80% of its filled states, over all its element's atoms, and its marks are the means around their 10% and 90% points. Its count includes its share of the bonds, so a formally empty shell has one too.", "What a shell has below the lowest energy that is counted, as in the 2s bands of N, O and F, is left out, so its count can be short.", "Energies are from the valence-band top, and states are counted down to −12 eV, or −17 for Ba 5p. A shell may have gaps between its marks, so its centre is a mean and needn't be a level. Weight in a distant band can pull a mark far out, and the centre too.", "The U lowers the filled states of the shell that it acts on and raises the empty ones, so these figures depend on its size.", "The shares of the highest filled and the lowest empty state are means over any states that are degenerate with them. Those within 0.3 eV can differ, since a flatter band nearby can outweigh that state.", "The rest of the states lies in shells that aren't named, such as most elements' outer s, or in no orbital, as between the atoms. Most metals' empty p shells aren't projected on, so their neighbours' counts and shares take in part of that weight.", "The empty d shells of Ba and Ca are projected on for the shares, and not for the counts.", "The d shells of Ba and Ca are wide enough to take in part of the neighbours' states, so their weight in the filled states can be too high.", "These states are calculated without spin–orbit coupling, which would split Ba 5p.", "The remaining notes are on the crystal's structure and ground state.", "In our tests on oxides, the gap in r²SCAN with a U missed measured ones by 0.5 eV on average, and was about as often too wide as too narrow.", "r²SCAN+U can choose the wrong magnetic order, or give one to a crystal that really has none."], "values": {"filled_shells": {"Ba 5p": {"electrons_per_atom": 5.9, "centre_eV": -10.69, "lower_mark_eV": -11.0, "upper_mark_eV": -9.8}, "Fe 3d": {"electrons_per_atom": 5.6, "centre_eV": -5.22, "lower_mark_eV": -6.6, "upper_mark_eV": -2.2}, "O 2p": {"electrons_per_atom": 5.1, "centre_eV": -2.02, "lower_mark_eV": -4.5, "upper_mark_eV": -0.5}}, "shares_within_0.3_eV_of_the_valence_band_top_percent": {"O 2p": 96, "Ba 5d": 2, "the rest": 1}, "shares_within_0.3_eV_of_the_conduction_band_bottom_percent": {"O 2p": 50, "Fe 3d": 41, "Ba 5d": 3, "Ca 3d": 2, "the rest": 5}, "shares_of_the_highest_filled_state_percent": {"O 2p": 99, "the rest": 1}, "shares_of_the_lowest_empty_state_percent": {"O 2p": 46, "Fe 3d": 43, "Ba 5d": 4, "Ca 3d": 1, "the rest": 7}}, "structure": {"cell": {"a": 5.798, "c": 14.208}, "sites": [["Ba", "2b", 0, 0, 0.25], ["Ba", "4f", "1/3", "2/3", 0.092], ["Ca", "2a", 0, 0, 0], ["Fe", "4f", "1/3", "2/3", 0.6584], ["O", "6h", 0.5237, 0.0474, 0.25], ["O", "12k", 0.1821, 0.3642, 0.5918]], "relaxed_in": "r²SCAN+U (U = 2.5 eV on Fe)", "starting_structure": "a guess, made by putting other elements into another crystal's structure, and relaxing or resizing it with learned potentials"}, "ground_state": {"method": "r²SCAN+U", "program": "our DFT code", "energy_above_hull_meV_per_atom": 0, "magnetic_order": "antiferromagnetic"}, "notes_on_the_results": {"notes": ["The highest energy at which Ba 5p holds most of the states is −10.20 eV, and the next band begins 3.55 eV above that."]}, "run_times": {"this_property": ["Our DFT code, r²SCAN+U single point with density of states, 2 runs (30 atoms, 75 k-points, 484-point k-mesh for the density of states, spin-polarised): 2.6 to 2.8 min each on 16 vCPUs (AMD EPYC).", "Of these, the runs added for the analysis of the shells (methods run: r²SCAN+U) used 42 vCPU-minutes.", "Of these, the runs added for the analysis of the band edges (methods run: r²SCAN+U) used 45 vCPU-minutes.", "A calculation may also rest on runs that weren't added for it."]}}